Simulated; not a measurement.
{"formula": "La3Te4", "space_group": "I-43d", "property": "sound speeds, the Debye temperature, and rough estimates of the thermal conductivity", "method": {"name": "Christoffel's equation for sound, starting from the crystal as relaxed in vdW-DF3-opt2", "program": "VASP 6.6.1", "run_in": "vdW-DF3-opt2", "by_quantity": ["Debye temperature, longitudinal speed of sound, transverse speed of sound: vdW-DF3-opt2, from the elastic constants"], "in_general": "The elastic constants, from strained cells in the ground state's own method, give the speeds and the Debye temperature. Cahill's model gives the conductivity of a glass, and Slack's formula a rough one for the crystal, with no scattering calculated and the anharmonicity guessed from Poisson's ratio. In our test on 51 measured crystals, with r²SCAN's elastic constants, Slack's was typically off by a factor of 2.6, either way. The ground state's own program gives the stresses. Our own scripts fit the elastic constants to them, and apply the published formulas."}, "values": {"longitudinal_sound_speed_of_a_polycrystal_in_km/s": 3.66, "shear_sound_speed_of_a_polycrystal_in_km/s": 1.98, "Debye_mean_of_the_sound_speeds_in_km/s": 2.2, "highest_sound_speed_in_any_direction_in_km/s": 3.83, "lowest_sound_speed_in_any_direction_in_km/s": 1.84, "acoustic_impedance_of_a_polycrystal_in_MRayl": 25.4, "Debye_temperature_from_the_elastic_constants_in_K": 207, "least_lattice_thermal_conductivity_at_300_K_by_Cahill's_model_in_W/(m_K)": 0.41, "lattice_thermal_conductivity_at_300_K_by_Slack's_formula_in_W/(m_K)": null}, "structure": {"cell": {"a": 9.606}, "sites": [["La", "12a", 0.375, 0, 0.25], ["Te", "16c", 0.0764, 0.0764, 0.0764]], "relaxed_in": "vdW-DF3-opt2", "starting_structure": "a measured one from the Crystallography Open Database"}, "notes_on_the_results": {"notes": ["Sound, from the elastic constants by VASP's vdW-DF3-opt2: in a polycrystal 3.66 km/s lengthwise and 1.98 in shear, from a bulk modulus of 56.6 GPa, a shear modulus of 27.2 GPa and a density of 6.95 g/cm³. Its acoustic impedance is 25.4 MRayl.", "The three waves' speeds in km/s are 3.83, 1.84 and 1.84 along a. Over all directions they range from 1.84 to 3.83.", "Debye temperature: 207 K, from a mean speed of 2.20 km/s, which is over the single crystal's directions and weights the slowest waves most.", "Cahill's model gives 0.41 W/(m K) at 300 K for the conductivity that its lattice would have as a glass, which is roughly the least that it could have.", "In vdW-DF3-opt2 it is a metal, whose electrons carry and scatter heat, so Slack's estimate is left out."]}, "run_times": {"this_calculation": ["The learned potential PET-OMat, finite-difference Hessian to precondition DFT's relaxation, 2 runs (14 atoms): 13 s each on 4 vCPUs (Intel Xeon).", "VASP, vdW-DF3-opt2 relaxation in a fixed cell for the elastic constants, 2 runs (14 atoms, 7×7×7 k-mesh, 4 steps): 17 to 23 min each on 16 vCPUs.", "Together these used 11 vCPU-hours."]}}